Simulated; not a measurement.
{"series": "Wet etching by HF, with 2 further water molecules: Si–OSi(OH)₃, with OH or F on the centre", "what_changes": "the number of F groups on the centre", "about": "These values are gathered from the members' own records, and the series may have further members that aren't given here. A pair of members is compared in the methods that have both. The methods disagree on it if two put it in opposite orders, each by more than any stated margin, and it's otherwise too close to tell if one is within that margin. Signs are counted likewise. A percentage is null where the mean size is within the margin. Agreement between methods doesn't show that they're right.", "quantities": [{"quantity": "the free-energy barrier at 25 °C, in kJ/mol, as the largest rise from the separate reactants, their complex or an intermediate", "methods_and_checks": ["Each cluster is a free molecule, whose name gives the bond that breaks after a dash, or as atoms 1 and 2 of its SMILES, and one step's rate isn't a film's etch rate. The functionals' values are def2-TZVPD single points by PySCF 2.15.1, in SMD water unless another continuum is named, on B3LYP-D4's structures, which a learned potential proposed, and with B3LYP-D4's vibrations. Any CCSD(T) is Psi4 1.11's DLPNO, with MP2's correction to the basis limit and ωB97M-V's solvation. The separate reactants are the cluster alone, and the etchant with its waters, each at 1 mol/L but for water, which is pure. Every method's barrier is along the path whose top is the lowest found by ωB97M-V, though it may start from a minimum beside that path, and every method's highest free energy is on that same path, which needn't be the lowest by the other methods. These calculations missed their check against measurements. ωB97M-V's barriers are 13 kJ/mol (17%) off on average for molecules in water, and order 49 of 53 clearly different pairs rightly, but its differences are about as far off as the measured ones are large. Against films' etch rates it's 27 kJ/mol (30%) off for Si, Ge and their compounds, and 44 (54%) too low for metals' oxides. It orders only 24 of 35 clear pairs of films rightly, and wrongly makes nitride faster than silica in dilute HF, and Ge slower than Si in H₂O₂."], "members": [{"member": "Si(OH)₃–OSi(OH)₃", "note": "Associative.", "ωB97M-V": 57.1, "PBE0-D3(BJ)": 57.2, "r²SCAN-D4": 48.1, "LC-ωPBE-D3(BJ)": 60.8, "CCSD(T)": 69.3, "ωB97M-V in C-PCM": 65.2}, {"member": "Si(OH)₂F–OSi(OH)₃", "note": "Associative.", "ωB97M-V": 42.1, "PBE0-D3(BJ)": 42.0, "r²SCAN-D4": 32.9, "LC-ωPBE-D3(BJ)": 46.3, "CCSD(T)": 53.3, "ωB97M-V in C-PCM": 49.5}, {"member": "SiF₃–OSi(OH)₃", "note": "Associative.", "ωB97M-V": 38.4, "PBE0-D3(BJ)": 46.9, "r²SCAN-D4": 38.1, "LC-ωPBE-D3(BJ)": 43.9, "CCSD(T)": 51.7, "ωB97M-V in C-PCM": 55.9}], "agreement": {"margin": 4.0, "all methods": {"on_each_member's_sign": {"agree": 3, "disagree": 0}, "on_each_pair's_order": {"agree": 2, "disagree": 0, "too_close_to_tell": 1}}, "PBE0-D3(BJ) against ωB97M-V": {"on_each_member's_sign": {"agree": 3, "disagree": 0}, "on_each_pair's_order": {"agree": 2, "disagree": 0, "too_close_to_tell": 1}, "mean_difference": 2.83, "mean_absolute_difference_as_percent_of_the_mean_size": 6.3, "mean_absolute_difference_in_changes_between_members_as_percent_of_their_mean_size": 46.0}, "r²SCAN-D4 against ωB97M-V": {"on_each_member's_sign": {"agree": 3, "disagree": 0}, "on_each_pair's_order": {"agree": 2, "disagree": 0, "too_close_to_tell": 1}, "mean_difference": -6.17, "mean_absolute_difference_as_percent_of_the_mean_size": 13.4, "mean_absolute_difference_in_changes_between_members_as_percent_of_their_mean_size": 47.6}, "LC-ωPBE-D3(BJ) against ωB97M-V": {"on_each_member's_sign": {"agree": 3, "disagree": 0}, "on_each_pair's_order": {"agree": 2, "disagree": 0, "too_close_to_tell": 1}, "mean_difference": 4.47, "mean_absolute_difference_as_percent_of_the_mean_size": 9.7, "mean_absolute_difference_in_changes_between_members_as_percent_of_their_mean_size": 9.6}, "CCSD(T) against ωB97M-V": {"on_each_member's_sign": {"agree": 3, "disagree": 0}, "on_each_pair's_order": {"agree": 2, "disagree": 0, "too_close_to_tell": 1}, "mean_difference": 12.2, "mean_absolute_difference_as_percent_of_the_mean_size": 26.7, "mean_absolute_difference_in_changes_between_members_as_percent_of_their_mean_size": 11.2}, "ωB97M-V in C-PCM against ωB97M-V": {"on_each_member's_sign": {"agree": 3, "disagree": 0}, "on_each_pair's_order": {"agree": 2, "disagree": 0, "too_close_to_tell": 1}, "mean_difference": 11.0, "mean_absolute_difference_as_percent_of_the_mean_size": 24.0, "mean_absolute_difference_in_changes_between_members_as_percent_of_their_mean_size": 54.0}}}, {"quantity": "the path's highest free energy above the separate reactants at 25 °C, in kJ/mol", "methods_and_checks": ["Each cluster is a free molecule, whose name gives the bond that breaks after a dash, or as atoms 1 and 2 of its SMILES, and one step's rate isn't a film's etch rate. The functionals' values are def2-TZVPD single points by PySCF 2.15.1, in SMD water unless another continuum is named, on B3LYP-D4's structures, which a learned potential proposed, and with B3LYP-D4's vibrations. Any CCSD(T) is Psi4 1.11's DLPNO, with MP2's correction to the basis limit and ωB97M-V's solvation. The separate reactants are the cluster alone, and the etchant with its waters, each at 1 mol/L but for water, which is pure. Every method's barrier is along the path whose top is the lowest found by ωB97M-V, though it may start from a minimum beside that path, and every method's highest free energy is on that same path, which needn't be the lowest by the other methods. These calculations missed their check against measurements. ωB97M-V's barriers are 13 kJ/mol (17%) off on average for molecules in water, and order 49 of 53 clearly different pairs rightly, but its differences are about as far off as the measured ones are large. Against films' etch rates it's 27 kJ/mol (30%) off for Si, Ge and their compounds, and 44 (54%) too low for metals' oxides. It orders only 24 of 35 clear pairs of films rightly, and wrongly makes nitride faster than silica in dilute HF, and Ge slower than Si in H₂O₂."], "members": [{"member": "Si(OH)₃–OSi(OH)₃", "ωB97M-V": 57.1, "PBE0-D3(BJ)": 57.2, "r²SCAN-D4": 47.2, "LC-ωPBE-D3(BJ)": 60.8, "CCSD(T)": 69.3, "ωB97M-V in C-PCM": 65.2}, {"member": "Si(OH)₂F–OSi(OH)₃", "ωB97M-V": 42.1, "PBE0-D3(BJ)": 42.0, "r²SCAN-D4": 32.9, "LC-ωPBE-D3(BJ)": 46.3, "CCSD(T)": 53.3, "ωB97M-V in C-PCM": 49.5}, {"member": "SiF₃–OSi(OH)₃", "ωB97M-V": 38.4, "PBE0-D3(BJ)": 46.9, "r²SCAN-D4": 32.7, "LC-ωPBE-D3(BJ)": 43.9, "CCSD(T)": 51.7, "ωB97M-V in C-PCM": 55.9}], "agreement": {"margin": 4.0, "all methods": {"on_each_member's_sign": {"agree": 3, "disagree": 0}, "on_each_pair's_order": {"agree": 2, "disagree": 0, "too_close_to_tell": 1}}, "PBE0-D3(BJ) against ωB97M-V": {"on_each_member's_sign": {"agree": 3, "disagree": 0}, "on_each_pair's_order": {"agree": 2, "disagree": 0, "too_close_to_tell": 1}, "mean_difference": 2.83, "mean_absolute_difference_as_percent_of_the_mean_size": 6.3, "mean_absolute_difference_in_changes_between_members_as_percent_of_their_mean_size": 46.0}, "r²SCAN-D4 against ωB97M-V": {"on_each_member's_sign": {"agree": 3, "disagree": 0}, "on_each_pair's_order": {"agree": 2, "disagree": 0, "too_close_to_tell": 1}, "mean_difference": -8.27, "mean_absolute_difference_as_percent_of_the_mean_size": 18.0, "mean_absolute_difference_in_changes_between_members_as_percent_of_their_mean_size": 22.5}, "LC-ωPBE-D3(BJ) against ωB97M-V": {"on_each_member's_sign": {"agree": 3, "disagree": 0}, "on_each_pair's_order": {"agree": 2, "disagree": 0, "too_close_to_tell": 1}, "mean_difference": 4.47, "mean_absolute_difference_as_percent_of_the_mean_size": 9.7, "mean_absolute_difference_in_changes_between_members_as_percent_of_their_mean_size": 9.6}, "CCSD(T) against ωB97M-V": {"on_each_member's_sign": {"agree": 3, "disagree": 0}, "on_each_pair's_order": {"agree": 2, "disagree": 0, "too_close_to_tell": 1}, "mean_difference": 12.2, "mean_absolute_difference_as_percent_of_the_mean_size": 26.7, "mean_absolute_difference_in_changes_between_members_as_percent_of_their_mean_size": 11.2}, "ωB97M-V in C-PCM against ωB97M-V": {"on_each_member's_sign": {"agree": 3, "disagree": 0}, "on_each_pair's_order": {"agree": 2, "disagree": 0, "too_close_to_tell": 1}, "mean_difference": 11.0, "mean_absolute_difference_as_percent_of_the_mean_size": 24.0, "mean_absolute_difference_in_changes_between_members_as_percent_of_their_mean_size": 54.0}}}, {"quantity": "the free energy of the whole reaction with the neutral reagent, between separate molecules with no explicit water at 25 °C, in kJ/mol", "methods_and_checks": ["Each cluster is a free molecule, whose name gives the bond that breaks after a dash, or as atoms 1 and 2 of its SMILES, and one step's rate isn't a film's etch rate. The functionals' values are def2-TZVPD single points by PySCF 2.15.1, in SMD water unless another continuum is named, on B3LYP-D4's structures, which a learned potential proposed, and with B3LYP-D4's vibrations. Any CCSD(T) is Psi4 1.11's DLPNO, with MP2's correction to the basis limit and ωB97M-V's solvation. The separate reactants are the cluster alone, and the etchant with its waters, each at 1 mol/L but for water, which is pure.", "Against eight measured equilibria, ωB97M-V's net reactions are 28 kJ/mol (109%) too favourable for the four in which HF replaces a borate's OH, and 6 (47%) off on average for the rest.", "Against the NBS tables (Wagman et al., J. Phys. Chem. Ref. Data 11, Suppl. 2, 1982), ωB97M-V in SMD hydrates a lone HF 14 kJ/mol (43%) too weakly, and a water 4 kJ/mol (16%) too strongly, which by itself makes the side with HF too high."], "members": [{"member": "Si(OH)₃–OSi(OH)₃", "ωB97M-V": -34.1, "PBE0-D3(BJ)": -32.7, "r²SCAN-D4": -37.0, "LC-ωPBE-D3(BJ)": -31.2, "CCSD(T)": -33.4, "ωB97M-V in C-PCM": -30.8}, {"member": "Si(OH)₂F–OSi(OH)₃", "ωB97M-V": -26.9, "PBE0-D3(BJ)": -25.4, "r²SCAN-D4": -29.9, "LC-ωPBE-D3(BJ)": -23.7, "CCSD(T)": -26.3, "ωB97M-V in C-PCM": -23.3}, {"member": "SiF₃–OSi(OH)₃", "ωB97M-V": -12.5, "PBE0-D3(BJ)": -11.0, "r²SCAN-D4": -15.7, "LC-ωPBE-D3(BJ)": -8.5, "CCSD(T)": -12.9, "ωB97M-V in C-PCM": -8.7}], "agreement": {"margin": 4.0, "all methods": {"on_each_member's_sign": {"agree": 3, "disagree": 0}, "on_each_pair's_order": {"agree": 3, "disagree": 0}}, "PBE0-D3(BJ) against ωB97M-V": {"on_each_member's_sign": {"agree": 3, "disagree": 0}, "on_each_pair's_order": {"agree": 3, "disagree": 0}, "mean_difference": 1.47, "mean_absolute_difference_as_percent_of_the_mean_size": 6.0, "mean_absolute_difference_in_changes_between_members_as_percent_of_their_mean_size": 0.5}, "r²SCAN-D4 against ωB97M-V": {"on_each_member's_sign": {"agree": 3, "disagree": 0}, "on_each_pair's_order": {"agree": 3, "disagree": 0}, "mean_difference": -3.03, "mean_absolute_difference_as_percent_of_the_mean_size": 12.4, "mean_absolute_difference_in_changes_between_members_as_percent_of_their_mean_size": 1.4}, "LC-ωPBE-D3(BJ) against ωB97M-V": {"on_each_member's_sign": {"agree": 3, "disagree": 0}, "on_each_pair's_order": {"agree": 3, "disagree": 0}, "mean_difference": 3.37, "mean_absolute_difference_as_percent_of_the_mean_size": 13.7, "mean_absolute_difference_in_changes_between_members_as_percent_of_their_mean_size": 5.1}, "CCSD(T) against ωB97M-V": {"on_each_member's_sign": {"agree": 3, "disagree": 0}, "on_each_pair's_order": {"agree": 3, "disagree": 0}, "mean_difference": 0.3, "mean_absolute_difference_as_percent_of_the_mean_size": 2.3, "mean_absolute_difference_in_changes_between_members_as_percent_of_their_mean_size": 5.1}, "ωB97M-V in C-PCM against ωB97M-V": {"on_each_member's_sign": {"agree": 3, "disagree": 0}, "on_each_pair's_order": {"agree": 3, "disagree": 0}, "mean_difference": 3.57, "mean_absolute_difference_as_percent_of_the_mean_size": 14.6, "mean_absolute_difference_in_changes_between_members_as_percent_of_their_mean_size": 2.3}}}]}